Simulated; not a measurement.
{"formula": "Ca4Al", "space_group": "Ibam", "property": "orbital make-up of the electronic states", "method": {"name": "r²SCAN, with Löwdin's projections of the states", "program": "our DFT code", "known_error": "In our tests on 61 crystals, our DFT code and VASP agreed within 0.05 eV on a centre and 1 point on a share nine times in ten, but another choice of orbitals often changes a share by 10 to 60% of itself, and typically moves a centre by 0.1 eV, or by 0.3 for an early metal's d and 0.7 for a metal's p."}, "notes": ["Our DFT code projects the states on free atoms' orbitals, made orthogonal by Löwdin's method, and our own script averages over energy, so counts and shares are approximate.", "A shell's centre is the mean energy of the middle 80% of its filled states, over all its element's atoms, and its marks are the means around their 10% and 90% points. Its count includes its share of the bonds, so a formally empty shell has one too.", "Energies are from the Fermi level, and states are counted down to −17 eV. A shell may have gaps between its marks, so its centre is a mean and needn't be a level. Weight in a distant band can pull a mark far out, and the centre too.", "Densities of states are of both spins, and are converged to about 5%, except beside narrow peaks and in dips. Those at the Fermi level are averaged over about 0.1 eV, so beside a steep edge they take in its tail.", "The rest of the states lies in shells that aren't named, such as most elements' outer s, or in no orbital, as between the atoms. Most metals' empty p shells aren't projected on, so their neighbours' counts and shares take in part of that weight.", "The empty d shell of Ca is projected on for the shares, and not for the counts.", "The d shell of Ca is wide enough to take in part of the neighbours' states, so its weight at the Fermi level can be too high."], "caution": "The crystal's structure or ground state is in some doubt; see the notes after the results.", "values": {"filled_shells": {"Al 3p": {"electrons_per_atom": 3.3, "centre_eV": -1.32, "lower_mark_eV": -3.5, "upper_mark_eV": -0.2}}, "states_at_the_fermi_level_per_eV_per_atom": 1.07, "mean_states_per_eV_per_atom_in_ranges_from_the_fermi_level": {"−1.5 to 0 eV": 0.72, "−0.3 to 0 eV": 0.96, "0 to 0.3 eV": 0.96, "0 to 1.5 eV": 1.16}, "shares_at_the_fermi_level_percent": {"Ca 3d": 58, "Al 3p": 17, "the rest": 25}, "states_at_the_fermi_level_per_eV_per_atom_of_its_element": {"Ca 3d": 0.77, "Al 3p": 0.93}}, "structure": {"cell": {"a": 7.523, "b": 15.422, "c": 6.477}, "sites": [["Ca", "8j", 0.1475, 0.1703, 0], ["Ca", "8j", 0.1736, 0.4191, 0], ["Al", "4a", 0, 0, 0.25]], "relaxed_in": "r²SCAN", "starting_structure": "a calculated one from the Alexandria database"}, "ground_state": {"method": "r²SCAN", "program": "our DFT code", "energy_above_hull_meV_per_atom": 72, "magnetic_order": "ferromagnetic", "kind_of_order_is_decided_in_this_method": false}, "notes_on_the_results": {"notes": ["Within 1.5 eV of the Fermi level the density of states, per eV and atom and averaged over about 0.1 eV, is highest (1.40) at +1.05 eV. Within 1.5 eV of the Fermi level it is lowest (0.47) at −1.25 eV.", "The remaining notes are on the crystal's structure and ground state.", "The magnetic order is undecided, since no order with opposed spins was tried. DFT often gives a metal weak moments that the real one lacks, so this one's may not be real."]}, "run_times": {"this_property": ["Our DFT code, r²SCAN single point with density of states, 2 runs (10 atoms, 6×6×6 k-mesh, 11×11×11 k-mesh for the density of states, spin-polarised): 82 to 96 s each on 16 vCPUs (AMD EPYC).", "Of these, the runs added for the analysis of the shells (methods run: r²SCAN) used 26 vCPU-minutes.", "Of these, the runs added for the analysis of the Fermi level (methods run: r²SCAN) used 22 vCPU-minutes.", "A calculation may also rest on runs that weren't added for it."]}}